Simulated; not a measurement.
{"formula": "CaCePt4", "space_group": "F-43m", "property": "Bader charges", "method": {"name": "r²SCAN, with Bader's analysis of the density", "program": "our DFT code", "known_error": "In our tests on over 100 crystals, our DFT code's and VASP's mean charges of an element differed by 0.01 e in the median, and by about 0.3 e at most, in perchlorates, where our DFT code's match a calculation with all the electrons."}, "notes": ["A Bader charge is not an oxidation state: in a salt it's usually smaller, and in an alloy it also counts how the atoms share the space.", "Our own script averages the atoms' charges, and gives any maximum of the density on a bond between two like atoms of a non-metal or metalloid to those atoms.", "Electrons between the atoms, as in an electride, count as an atom's unless the density has a maximum there.", "The values leave out spin–orbit coupling.", "The remaining notes are on the crystal's structure and ground state.", "r²SCAN leaves the 4f electron of trivalent Ce at the Fermi level, which can make an insulator a metal. A partly filled 4f shell has several states in r²SCAN, and a calculation can end in one that is up to 0.1 eV per atom above the lowest.", "r²SCAN can give a metal moments that are too large, or that the real one lacks, and can choose the wrong order."], "caution": "The crystal's structure or ground state is in some doubt; see the notes after the results.", "structure": {"cell": {"a": 7.709}, "sites": [["Ca", "4a", 0, 0, 0], ["Ce", "4c", 0.25, 0.25, 0.25], ["Pt", "16e", 0.6254, 0.6254, 0.6254]], "relaxed_in": "r²SCAN", "starting_structure": "a calculated one from the Alexandria database"}, "values": {"mean_charges_e": {"Ca": 1.39, "Ce": 1.56, "Pt": -0.74}, "mean_basin_volumes_Å3": {"Ca": 12.6, "Ce": 19.4, "Pt": 20.6}}, "ground_state": {"method": "r²SCAN", "program": "our DFT code", "energy_above_hull_meV_per_atom": 0, "magnetic_order": "antiferromagnetic", "kind_of_order_is_decided_in_this_method": false}, "notes_on_the_results": {"notes": ["The remaining notes are on the crystal's structure and ground state.", "The magnetic order is undecided, since the states that were compared may fill their orbitals differently."]}, "run_times": {"this_property": ["Our DFT code, r²SCAN single point with Bader charges (12 atoms, 392 k-points, spin-polarised): 70 s on 16 vCPUs (Intel Xeon)."]}}